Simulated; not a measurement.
{"property": "hyperfine couplings of a paramagnetic defect, as ESR and ENDOR would see them", "host": "diamond", "formula": "C", "defect": "Co on a site of C", "symbol": "Co_C", "charge": -1, "spin_S": "1", "method": "Every coupling is calculated by DFT, and not measured, in the plane-wave PAW program VASP 6.6.1 (a patched build), with the tensors as in Szász, Hornos, Marsman and Gali (Phys. Rev. B 88, 075202). Each is under its method's name: the screened hybrid HSE06; DD-PBE0, an unscreened hybrid with a share of 1/ε∞ = 0.173 of exact exchange (with ε∞ from r²SCAN in our DFT code); the meta-GGA r²SCAN; or the GGA PBEsol. With less exact exchange a trapped carrier tends to spread further. The cell has 216 sites, on r²SCAN's lattice from our DFT code, with the Γ point alone, a cutoff of 400 eV and the PAW files C and Co_pv. The starting structure and the spin came from an earlier search over sites, shapes and spins, in r²SCAN and HSE06 in our DFT code. HSE06 relaxed it at that spin, aiming at forces under 0.05 eV/Å. Each method was then made self-consistent at that one structure and spin, from HSE06's orbitals. The contact term includes VASP's perturbative term for the core's polarisation at C and Co, which VASP finds with a GGA's potential in every method. No zero-field splitting is given, since this method can't give one for spins on heavier atoms or on separate anions. The calculation is scalar-relativistic, with no spin–orbit coupling, and so has no g shift and no orbital term. It has no vibrations either. Nuclear spins, moments and abundances are from EasySpin's table, after Stone (IAEA INDC(NDS)-0658 and 0650).", "lab_check": "For transition-metal guests' own nuclei, the method missed its check against 28 measured couplings: HSE06's median error in a coupling's size was 39%, with 8 within 30%. DD-PBE0's was 39%, r²SCAN's 51% and PBEsol's 48%. Even the 16 d³ and d⁵ ions of V to Fe, which have little orbital moment, were all too small in size in HSE06, by 30 to 57%. The 5 d⁷ and d⁸ ions of Co, Ni and Cu, whose orbital term is left out, were all too large, by 15 to 216%. For nuclei other than transition-metal guests' own, the method passed its check against 73 measured couplings of 45 centres: HSE06's median error in a coupling's size was 7%, with 65 within 30%. DD-PBE0's was 7%, r²SCAN's 10% and PBEsol's 19%. HSE06's median error in 16 measured quadrupole couplings' sizes was 8%, and 58 of 71 centres had the point group of their source's model. Signs weren't checked, and many of the measured values were read from abstracts or from others' tables. Another 8 measured centres have no finished calculation.", "known_error": "In tests in HSE06 on a few centres, the largest coupling of the atom with the most spin changed by up to 7% in a cell twice as large (5 centres, in SiC, AlN, Si₃N₄ and HfO₂), by up to 3% with a higher cutoff and finer grids (9 centres), and by under 1% when relaxed further (10). In the first two of those tests, weaker couplings changed by up to 11% and 6%. All of those were at the Γ point. For five more centres in smaller cells of InGaZnO₄, In₂O₃ and ZnO, three of them at a mean-value point, the higher cutoff and finer grids changed none by over 4%. In narrower gaps the spin reaches further, and the errors are larger: for Se⁺ in Si, in PBEsol, 512 sites on a mesh changed the nearest Si's coupling by about 20%, and a weaker one by over a factor of two. Each PAW file was tested on a few small radicals or free ions, against all-electron X2C in PySCF in the same functional, with the coupling's operator by our own code. Each isotope below has VASP's error in a for the worst test with s-like spin, and for the worst with pure p or d spin, whose a comes from polarisation alone, where there was such a test. Those errors are percentages of the all-electron HSE06 value, and a positive one lies on the side away from zero. With p or d spin, much of r²SCAN's and PBEsol's difference from HSE06 in a is this error in the core's treatment, so b and the atoms' spins compare the functionals more fairly. The field gradients weren't tested in that way. Quadrupole couplings of B, Zn, Ga, Ge and In may be somewhat off. Searching 47 defects again, with three times the random moves, found a state that was over 0.1 eV lower at 5 of their 154 stable charges (3%), all in oxides.", "definitions": "Couplings are for H = S·A·I, with the state's whole spin S, and include the sign of the isotope's magnetic moment. The isotropic part a is the contact term. The axial part b is half of the dipolar principal value of largest size, so an axial tensor has a + 2b along its axis and a − b across it. At g = 2, 28.0 MHz splits a line by 1 mT. Vzz is the electric field gradient's principal value of largest size, and η is |Vxx − Vyy|/|Vzz|. In the methods other than HSE06, b and Vzz are from the principal values whose axes lie nearest to HSE06's. An atom's spin is the net spin, in electrons, of all the space that is nearer to it than to any other atom, so a vacancy's is shared among its neighbours. The parts by angular momentum are those within its PAW sphere, which misses much of a diffuse orbital and can take in some of a neighbour's. Places are in Å from the defect's middle. They and the axes are in the Cartesian frame of the primitive cell below. A small v is a vacancy.", "notes": ["Another state, with S = 0, was relaxed too, and in HSE06 lies 0.21 eV above this one.", "Spin lies in the d shell of Co. Except in high-spin d⁵ and octahedral d³, the missing orbital term can change its couplings by up to a factor of three, or even their sign."], "structure_in_HSE06": {"in_words": "One Co lies on a 4-fold site of C, with 4 C at 1.76 Å.", "atoms_as_element_x_y_z_spin": ["Co 0.00 0.00 0.00 1.29", "C 1.02 -1.02 -1.01 -0.05", "C -0.97 -1.10 0.97 0.14", "C 1.10 0.97 0.97 0.14", "C -0.97 0.97 -1.10 0.14"]}, "spin_on_all_atoms_by_element": {"HSE06": {"C": 0.71, "Co": 1.29}, "DD-PBE0": {"C": 0.79, "Co": 1.21}, "r²SCAN": {"C": 0.85, "Co": 1.15}, "PBEsol": {"C": 0.99, "Co": 1.01}}, "isotopes": {"⁵⁹Co": {"I": "7/2", "γ/2π_MHz/T": 10.077, "Q_barn": 0.42, "natural_abundance_percent": 100.0, "tests_on_radicals": {"with pure d spin": {"all_electron_a_in_HSE06_MHz": -307, "VASP's_error_percent": {"HSE06": 6, "r²SCAN": 34, "PBEsol": 7}}}}, "¹³C": {"I": "1/2", "γ/2π_MHz/T": 10.708, "natural_abundance_percent": 1.07, "tests_on_radicals": {"with s-like spin": {"all_electron_a_in_HSE06_MHz": 288, "VASP's_error_percent": {"HSE06": 1, "r²SCAN": 9, "PBEsol": 5}}, "with pure p spin": {"all_electron_a_in_HSE06_MHz": 83.2, "VASP's_error_percent": {"HSE06": 5, "r²SCAN": 40, "PBEsol": 19}}, "VASP's_error_in_b_in_HSE06_percent": 3}}}, "about_the_shells": "No symmetry was imposed on the runs. The approximate point group has those of the crystal's operations that keep the nearby atoms within 0.07 Å (0.2 Å in a flexible network, if its bonds match), and the main spins and their couplings within 15%, in HSE06 or on a mesh if one was run. Spins and tensors are averaged over it, since the supercell and its k-point often have less symmetry than the defect. Where they split like nuclei by more than that, the group found is too low. A shell is the nuclei of one element that lie about as far from the defect's middle and whose principal values match within about 5% of the largest, by symmetry or by chance. Its values are their mean, and its place, neighbours and axis are those of one of them. Only the defect's own atoms, those with the most spin and the most strongly coupled are given, and none that lies nearly as close to the defect's image in the next cell. The values are for one frozen structure, whose spin can be gathered on fewer atoms than ESR finds. A real centre that hops or tunnels between like distortions shows their average, and one on another of the host's sites may differ.", "approximate_point_group": "C3v", "shells": [{"nucleus": "⁵⁹Co", "count": 1, "role": "the defect's own and the one with the most spin in HSE06", "place_Å": "0.00 0.00 0.00", "neighbours": "4 C at 1.76 Å", "spin_on_each_atom": {"HSE06": 1.291, "DD-PBE0": 1.207, "r²SCAN": 1.147, "PBEsol": 1.01}, "spin_in_its_sphere_in_HSE06": {"s": 0.006, "p": 0.232, "d": 1.058}, "isotropic_a_MHz": {"HSE06": -46.0, "DD-PBE0": -42.6, "r²SCAN": -28.9, "PBEsol": -23.5}, "core's_part_of_a_in_HSE06_MHz": -125, "axial_b_MHz": {"HSE06": -113, "DD-PBE0": -110, "r²SCAN": -102, "PBEsol": -98.0}, "principal_values_in_HSE06_MHz": [-273, 67.4, 67.4], "axis_of_b_in_HSE06": "-0.58 0.58 0.58", "quadrupole_coupling_eQVzz/h_MHz": {"HSE06": 201, "DD-PBE0": 198, "r²SCAN": 193, "PBEsol": 185}, "η_in_HSE06": 0.0}, {"nucleus": "¹³C", "count": 1, "place_Å": "1.02 -1.02 -1.01", "from_the_nearest_atom_with_the_most_spin_Å": 1.76, "neighbours": "3 C at 1.51 to 1.52 Å and 1 Co at 1.76 Å", "spin_on_each_atom": {"HSE06": -0.055, "DD-PBE0": -0.037, "r²SCAN": -0.036, "PBEsol": -0.006}, "spin_in_its_sphere_in_HSE06": {"s": -0.008, "p": -0.049}, "isotropic_a_MHz": {"HSE06": -22.2, "DD-PBE0": -17.8, "r²SCAN": -17.6, "PBEsol": -10.5}, "core's_part_of_a_in_HSE06_MHz": 4.89, "axial_b_MHz": {"HSE06": -2.4, "DD-PBE0": -1.6, "r²SCAN": -1.64, "PBEsol": -0.32}, "principal_values_in_HSE06_MHz": [-27.0, -19.8, -19.8], "axis_of_b_in_HSE06": "-0.58 0.58 0.58"}, {"nucleus": "¹³C", "count": 3, "place_Å": "-0.97 0.97 -1.10", "from_the_nearest_atom_with_the_most_spin_Å": 1.76, "neighbours": "3 C at 1.49 to 1.52 Å and 1 Co at 1.76 Å", "spin_on_each_atom": {"HSE06": 0.141, "DD-PBE0": 0.151, "r²SCAN": 0.164, "PBEsol": 0.17}, "spin_in_its_sphere_in_HSE06": {"s": 0.003, "p": 0.08}, "isotropic_a_MHz": {"HSE06": 3.03, "DD-PBE0": 3.02, "r²SCAN": 8.01, "PBEsol": 2.33}, "core's_part_of_a_in_HSE06_MHz": -9.64, "axial_b_MHz": {"HSE06": 9.36, "DD-PBE0": 9.85, "r²SCAN": 10.9, "PBEsol": 10.5}, "principal_values_in_HSE06_MHz": [21.8, -6.99, -5.67], "axis_of_b_in_HSE06": "0.56 -0.56 0.62"}, {"nucleus": "¹³C", "count": 6, "place_Å": "-2.66 0.84 -2.75", "from_the_nearest_atom_with_the_most_spin_Å": 3.91, "neighbours": "4 C at 1.52 to 1.55 Å", "spin_on_each_atom": {"HSE06": 0.018, "DD-PBE0": 0.019, "r²SCAN": 0.021, "PBEsol": 0.022}, "spin_in_its_sphere_in_HSE06": {"s": 0.003, "p": 0.01}, "isotropic_a_MHz": {"HSE06": 11.5, "DD-PBE0": 12.1, "r²SCAN": 14.3, "PBEsol": 14.0}, "core's_part_of_a_in_HSE06_MHz": -0.9, "axial_b_MHz": {"HSE06": 1.2, "DD-PBE0": 1.25, "r²SCAN": 1.39, "PBEsol": 1.37}, "principal_values_in_HSE06_MHz": [13.9, 10.3, 10.2], "axis_of_b_in_HSE06": "0.61 -0.50 0.61"}, {"nucleus": "¹³C", "count": 3, "place_Å": "1.84 -1.84 -0.05", "from_the_nearest_atom_with_the_most_spin_Å": 2.6, "neighbours": "4 C at 1.51 to 1.55 Å", "spin_on_each_atom": {"HSE06": 0.012, "DD-PBE0": 0.013, "r²SCAN": 0.013, "PBEsol": 0.014}, "spin_in_its_sphere_in_HSE06": {"s": 0.002, "p": 0.006}, "isotropic_a_MHz": {"HSE06": 5.74, "DD-PBE0": 5.51, "r²SCAN": 5.81, "PBEsol": 4.79}, "core's_part_of_a_in_HSE06_MHz": -0.61, "axial_b_MHz": {"HSE06": 0.99, "DD-PBE0": 0.96, "r²SCAN": 0.94, "PBEsol": 0.88}, "principal_values_in_HSE06_MHz": [7.71, 4.99, 4.51], "axis_of_b_in_HSE06": "0.68 -0.68 0.26"}, {"nucleus": "¹³C", "count": 3, "place_Å": "-2.65 2.65 -0.94", "from_the_nearest_atom_with_the_most_spin_Å": 3.86, "neighbours": "4 C at 1.53 to 1.55 Å", "spin_on_each_atom": {"HSE06": 0.008, "DD-PBE0": 0.008, "r²SCAN": 0.01, "PBEsol": 0.01}, "spin_in_its_sphere_in_HSE06": {"s": 0.001, "p": 0.004}, "isotropic_a_MHz": {"HSE06": 4.65, "DD-PBE0": 4.88, "r²SCAN": 5.73, "PBEsol": 5.36}, "core's_part_of_a_in_HSE06_MHz": -0.41, "axial_b_MHz": {"HSE06": 0.62, "DD-PBE0": 0.66, "r²SCAN": 0.73, "PBEsol": 0.75}, "principal_values_in_HSE06_MHz": [5.89, 4.07, 3.98], "axis_of_b_in_HSE06": "0.63 -0.63 0.46"}, {"nucleus": "¹³C", "count": 3, "place_Å": "0.94 2.63 -0.93", "from_the_nearest_atom_with_the_most_spin_Å": 2.94, "neighbours": "4 C at 1.54 to 1.56 Å", "spin_on_each_atom": {"HSE06": 0.011, "DD-PBE0": 0.011, "r²SCAN": 0.013, "PBEsol": 0.012}, "spin_in_its_sphere_in_HSE06": {"s": 0.001, "p": 0.006}, "isotropic_a_MHz": {"HSE06": 4.8, "DD-PBE0": 4.97, "r²SCAN": 6.09, "PBEsol": 5.1}, "core's_part_of_a_in_HSE06_MHz": -0.58, "axial_b_MHz": {"HSE06": 0.53, "DD-PBE0": 0.49, "r²SCAN": 0.44, "PBEsol": 0.4}, "principal_values_in_HSE06_MHz": [5.85, 4.7, 3.84]}, {"nucleus": "¹³C", "count": 3, "place_Å": "-1.76 1.76 -0.07", "from_the_nearest_atom_with_the_most_spin_Å": 2.49, "neighbours": "4 C at 1.52 to 1.56 Å", "spin_on_each_atom": {"HSE06": -0.004, "DD-PBE0": -0.003, "r²SCAN": -0.004, "PBEsol": 0.0}, "spin_in_its_sphere_in_HSE06": {"s": -0.001, "p": -0.006}, "isotropic_a_MHz": {"HSE06": -4.77, "DD-PBE0": -4.52, "r²SCAN": -5.06, "PBEsol": -3.87}, "core's_part_of_a_in_HSE06_MHz": 0.56, "axial_b_MHz": {"HSE06": 0.72, "DD-PBE0": 0.7, "r²SCAN": 0.69, "PBEsol": 0.63}, "principal_values_in_HSE06_MHz": [-5.55, -5.44, -3.33], "axis_of_b_in_HSE06": "-0.70 0.70 -0.11"}], "agreement_between_methods": {"about": "Each is against HSE06. The overlap is 1 − Σ|s − s′|/Σ(|s| + |s′|) over all atoms, and is 1 where their spins are the same. The counts and the mean are over the shells above that have a principal value of 5 MHz or more in HSE06, and the mean is of the changes' sizes, in the principal value whose axis lies nearest to that of HSE06's largest.", "DD-PBE0": {"overlap_of_the_atoms'_spins": 0.96, "shells_with_the_same_sign_of_a": "8 of 8", "same_strongest_shell": true, "mean_change_in_the_largest_principal_value_percent": 6}, "r²SCAN": {"overlap_of_the_atoms'_spins": 0.93, "shells_with_the_same_sign_of_a": "8 of 8", "same_strongest_shell": true, "mean_change_in_the_largest_principal_value_percent": 18}, "PBEsol": {"overlap_of_the_atoms'_spins": 0.87, "shells_with_the_same_sign_of_a": "8 of 8", "same_strongest_shell": true, "mean_change_in_the_largest_principal_value_percent": 19}}, "host_crystal": {"space_group": "Fd-3m", "primitive_cell_Å": ["0.0000 1.7799 -1.7799", "-1.7799 -1.7799 0.0000", "0.0000 1.7799 1.7799"], "supercell_matrix": [[-3, 0, 3], [-3, 0, -3], [-3, -6, -3]], "nearest_image_Å": 10.7}, "run_times": ["a rough start in PBEsol or PBEsol+U, an HSE06 relaxation, and the couplings in HSE06 and then in the three other methods, in VASP (216 atoms): 2,966 s on 16 vCPUs (AMD EPYC).", "a rough start in PBEsol or PBEsol+U and an HSE06 relaxation of the other state, in VASP (216 atoms): 992 s on 16 vCPUs (Intel Xeon)."]}